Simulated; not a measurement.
{"formula": "Ge4SeS3", "space_group": "P-1", "property": "a dopant's or impurity's charge states, levels and formation energy", "of": {"defect": "Al on Ge's site", "site": ["Ge", "2i", 0.3783, 0.2491, 0.8775]}, "series": ["Guests on Ge's site in Ge4SeS3 (P-1)", "Al on Ge's site in different crystals"], "results": {"r²SCAN+rVV10": {"method": {"name": "r²SCAN+rVV10 supercell at one k-point, searched from several starting structures in PBEsol, corrected for its size, and set against HSE06's band edges, with the energies of the states that are stable or nearly so from a larger supercell of 144 atoms at four k-points", "program": "VASP 6.6.1 for the supercells and the alignment of the band edges, and our DFT code for the host's permittivities, gap in HSE06 and competing phases, with our own scripts for the search, the relaxations and the size correction", "known_error": "As it's run here, 23 levels of single acceptors were 0.20 eV from measured ones on average, or 48% of their mean depth, and mostly too deep. It gave no value for 1 more, which may be the harder ones. The tests of the method as it's run here weren't blind: the calculation, and our rules for which values count, were refined after results on those cases had been seen, though nothing was fitted to them. With earlier builds and no larger supercell, a blind test missed our pass mark on 15 acceptors, whose depths were 0.20 eV from measured ones on average (75% of the mean depth), and mostly too large. Formation energies were checked only for 8 interstitial 3d metals in Si, and were 0.43 eV (16%) from measured ones on average, and mostly too low.", "formation_energies": "They are VASP's, all shifted by under 0.01 eV, which is our DFT code's difference from it on single points at a charge of 0, each with its own elements. That is because VASP's PAW files here are lighter."}, "values": {"host_band_gap_in_HSE06_eV": 1.62, "stable_charges": [1, 0, -1], "transition_levels": [{"charges": "+1/0", "above_valence_band_eV": 0.67, "below_conduction_band_eV": 0.95}, {"charges": "0/-1", "above_valence_band_eV": 0.84, "below_conduction_band_eV": 0.77}], "formation_energy_with_fermi_level_at_valence_band_top_eV": {"+1": 1.06, "0": 1.74, "-1": 2.58}, "formation_energy_with_fermi_level_in_mid_gap_eV": 1.74, "growth_for_these_energies": {"favours_the_defect": "most", "chemical_potentials_from_elements_at_0_K_eV": {"Al": -2.25, "Ge": 0.0}, "in_equilibrium_with": ["the phases into which the crystal would decompose, in its place", "elemental Ge", "solid GeS₂ from the Materials Project", "solid Al₂S₃ from the Materials Project"]}, "unpaired_electrons": {"+1": 0, "0": 1, "-1": 0}, "capture_of_a_carrier": {"check_of_the_relaxation_energy": {"method": "r²SCAN+rVV10 in VASP, on its own structures, corrected for each cell's size", "in_the_first_supercell_at_one_k_point_eV": 0.41, "in_144_atoms_with_four_k_points_eV": 0.44}, "charge_before": -1, "captures": "hole", "zero_phonon_line_eV": 0.84, "relaxation_energy_eV": 0.41, "mean_phonon_energy_meV": null, "huang_rhys_factor": null, "classical_barrier_to_nonradiative_capture_eV": 0.11, "emission_peak_if_radiative_eV": 0.43, "emission_width_at_300_K_eV": null}}, "bader_charges": {"method": "Bader's partition of r²SCAN+rVV10's density in our DFT code, on VASP's structures and spins, in units of e. They are usually much smaller than formal charges.", "by_the_cell's_charge": {"+1": {"guest": 2.32, "atom_that_it_replaces": 0.86, "nearest_neighbours": [{"element": "S", "count": 4, "mean_charge": -1.12, "in_the_perfect_crystal": -0.86}]}, "0": {"guest": 1.74, "atom_that_it_replaces": 0.86, "nearest_neighbours": [{"element": "S", "count": 3, "mean_charge": -1.11, "in_the_perfect_crystal": -0.86}]}, "−1": {"guest": 1.69, "atom_that_it_replaces": 0.86, "nearest_neighbours": [{"element": "Ge", "count": 1, "mean_charge": 0.43, "in_the_perfect_crystal": 0.81}, {"element": "S", "count": 3, "mean_charge": -1.11, "in_the_perfect_crystal": -0.86}]}}}, "second_code": {"method": "Our DFT code repeated the stable states in r²SCAN+rVV10 as single points on VASP's structures and spins, with its own PAW files and its own energies of the elements. It then searched each for a lower electronic state, with the spin free and the atoms held. The structures, the band edges, any change in a larger supercell and any hydrogen-like estimate are taken from the first calculation, so those aren't checked.", "levels_above_valence_band": {"(+1/0)": {"VASP_eV": 0.67, "dft_eV": 0.66, "difference_as_percent_of_the_gap": -0.7}, "(0/−1)": {"VASP_eV": 0.84, "dft_eV": 0.87, "difference_as_percent_of_the_gap": 1.4}}, "formation_energy_from_the_elements_in_mid_gap": {"VASP_eV": -0.52, "dft_eV": -0.52, "difference_as_percent": 0.0}, "search_by_charge": {"+1": "It found no state more than 0.05 eV lower.", "0": "It found no state more than 0.05 eV lower.", "−1": "It found no state more than 0.05 eV lower."}}, "g0w0": {"method": "Our DFT code ran G₀W₀ from r²SCAN, without spin–orbit coupling, on the host's own cell, with a k-mesh of 3×3×2, and on the defect's closed shells, with the supercell's 64 sites and one k-point. A closed shell's quasiparticle gives the level with the atoms held, and our own code corrects that for the cell's size, taking its charge as a point. VASP's energy of the relaxation that follows is added where an electron leaves, and subtracted where one arrives. A level that takes several electrons at once is the mean of its steps. These levels weren't converged in the cell's size or checked against measurements, and a d or f level can depend strongly on the functional from which G₀W₀ starts.", "host's_gap_eV": 1.77, "levels": {"(0/−1)": {"r²SCAN+rVV10's_level_as_percent_of_HSE06's_gap": 52, "G₀W₀'s_level_above_its_valence_band_eV": 0.91, "as_percent_of_its_gap": 52, "steps": [{"from_charge": -1, "to_charge": 0, "G₀W₀'s_level_with_the_atoms_held_eV": 0.53, "r²SCAN+rVV10's_relaxation_energy_eV": 0.41, "change_in_a_larger_supercell_eV": -0.03}]}}}}, "HSE06": {"method": {"name": "HSE06 supercell at one k-point, with the atoms relaxed from where r²SCAN+rVV10 left them after a search in PBEsol, and corrected for its size, with r²SCAN+rVV10's changes of energy in a larger supercell of 144 atoms at four k-points", "program": "Our DFT code, after the semilocal runs in VASP 6.6.1, with our own scripts for the search, the relaxations and the size correction", "known_error": "As it's run here, 22 levels of single acceptors were 0.12 eV from measured ones on average, or 29% of their mean depth. It gave no value for 2 more, which may be the harder ones. The tests of the method as it's run here weren't blind: the calculation, and our rules for which values count, were refined after results on those cases had been seen, though nothing was fitted to them."}, "values": {"host_band_gap_eV": 1.64, "stable_charges": [1, 0, -1], "transition_levels": [{"charges": "+1/0", "above_valence_band_eV": 0.79, "below_conduction_band_eV": 0.85}, {"charges": "0/-1", "above_valence_band_eV": 0.82, "below_conduction_band_eV": 0.81}], "capture_of_a_carrier": {"check_of_the_relaxation_energy": {"method": "r²SCAN+rVV10 in VASP, on its own structures, corrected for each cell's size", "in_the_first_supercell_at_one_k_point_eV": 0.41, "in_144_atoms_with_four_k_points_eV": 0.44}, "charge_before": -1, "captures": "hole", "zero_phonon_line_eV": 0.82, "relaxation_energy_eV": 0.53, "mean_phonon_energy_meV": 19, "huang_rhys_factor": 27.2, "classical_barrier_to_nonradiative_capture_eV": 0.04, "emission_peak_if_radiative_eV": null, "emission_width_at_300_K_eV": null}}}, "DD-RSH-CAM": {"method": {"name": "DD-RSH-CAM supercell at one k-point, with the atoms relaxed from where r²SCAN+rVV10 left them after a search in PBEsol, and corrected for its size, with r²SCAN+rVV10's changes of energy in a larger supercell of 144 atoms at four k-points", "program": "Our DFT code, after the semilocal runs in VASP 6.6.1, with our own scripts for the search, the relaxations and the size correction", "known_error": "As it's run here, 20 levels of single acceptors were 0.53 eV from measured ones on average, or 122% of their mean depth, and mostly too deep. We count that as a miss. It gave no value for 4 more, which may be the harder ones. The tests of the method as it's run here weren't blind: the calculation, and our rules for which values count, were refined after results on those cases had been seen, though nothing was fitted to them."}, "values": {"host_band_gap_eV": 1.57, "stable_charges": [1, 0, -1], "transition_levels": [{"charges": "+1/0", "above_valence_band_eV": 0.78, "below_conduction_band_eV": 0.8}, {"charges": "0/-1", "above_valence_band_eV": 0.81, "below_conduction_band_eV": 0.76}], "capture_of_a_carrier": {"check_of_the_relaxation_energy": {"method": "r²SCAN+rVV10 in VASP, on its own structures, corrected for each cell's size", "in_the_first_supercell_at_one_k_point_eV": 0.41, "in_144_atoms_with_four_k_points_eV": 0.44}, "charge_before": -1, "captures": "hole", "zero_phonon_line_eV": 0.81, "relaxation_energy_eV": 0.45, "mean_phonon_energy_meV": 19, "huang_rhys_factor": 23.9, "classical_barrier_to_nonradiative_capture_eV": 0.07, "emission_peak_if_radiative_eV": null, "emission_width_at_300_K_eV": null}}}}, "agreement": "The functionals r²SCAN+rVV10, HSE06 and DD-RSH-CAM agree that this defect can turn positive (a donor level) or negative (an acceptor level), and that it is stable at a charge of +1, 0 and −1. A level counts here however deep it is, and needn't dope the crystal. Of the levels that can be compared, (+1/0) differs most: r²SCAN+rVV10, HSE06 and DD-RSH-CAM put it 41%, 48% and 50% of the way up their gaps, and differ by 9% of the gap. These results aren't independent: the hybrids start from r²SCAN+rVV10's structures and spins, or from each other's, and try no other charge, and r²SCAN+rVV10 takes HSE06's band edges.", "formation_energy_from_the_elements_in_mid_gap": {"about": "The guest comes from its element at 0 K, and any atom that it replaces returns to its own, so no compound limits their chemical potentials. The Fermi level is in the middle of HSE06's gap, and each method has its own lowest charge there. The elements have r²SCAN's structures and magnetic orders in each method, but for weak moments and moves worth under 0.05 eV, and any change that r²SCAN found in a larger supercell is added in each. Unless it's noted otherwise, the r²SCAN and rev-vdW-DF2 values are VASP's, shifted by our DFT code's difference from it on single points in r²SCAN. The HSE06 value comes from the same code and supercells as its levels, with no dispersion forces. The rev-vdW-DF2 value comes from single points in VASP on r²SCAN's structures and spins, at each charge within 0.5 eV of the lowest in r²SCAN. HSE06's and rev-vdW-DF2's formation energies haven't been checked against measurements. The charge in mid-gap is 0 in r²SCAN+rVV10, 0 in HSE06, −1 in rev-vdW-DF2.", "r²SCAN+rVV10": {"program": "VASP, shifted towards our DFT code", "charge": 0, "energy_eV": -0.52}, "HSE06": {"program": "our DFT code", "charge": 0, "energy_eV": -0.49, "by_charge_with_fermi_level_at_valence_band_top_eV": {"+1": -1.28, "0": -0.49, "−1": 0.34}}, "rev-vdW-DF2": {"program": "VASP, shifted towards our DFT code", "charge": -1, "energy_eV": -0.33}, "agreement": {"on_the_sign": "they agree", "spread_eV": 0.19, "spread_as_percent_of_the_mean_size": 43}}, "explaining_quantities": {"about": "These are for the first supercell, and the charges that came out stable, except those whose energy is only an estimate. Each functional relaxes from the last one's structure, and stops once it's predicted to gain under 8 meV more (16 in r²SCAN, after its first step), so distances may be a few hundredths of an Å off its own minimum, or still the last one's. One k-point can split bonds that should be equal, by as much as 6% for a soft centre in a narrow gap, and so a splitting of that size doesn't show a real distortion. A guest's move off its site may be false too. Orbitals are Kohn–Sham ones at the supercell's one k-point, which misses the band edges, and count from that functional's own valence-band top with no correction for the cell's charge, so they aren't transition levels. The nearest atoms needn't all be bonded.", "host_band_edges_on_r²SCAN+rVV10's_structure_with_the_mean_potentials_aligned": {"r²SCAN+rVV10": {"valence_band_top_eV": 0.0, "conduction_band_bottom_eV": 1.24}, "HSE06": {"valence_band_top_eV": -0.19, "conduction_band_bottom_eV": 1.43}}, "host_static_permittivity_in_r²SCAN_principal_values": [16.8, 17.2, 20.9], "r²SCAN+rVV10": {"moments_and_shares": "within VASP's atomic spheres", "nearest_atoms_of_the_replaced_atom_Å": {"S": [2.44, 2.44, 2.45]}, "by_charge": {"+1": {"nearest_atoms_Å": {"S": [2.25, 2.28, 2.3, 2.37]}, "guest_off_its_site_Å": 0.7, "largest_move_of_a_host_atom_Å": 0.9, "the_cell's_moment_μB": 0, "highest_filled_orbital": {"eV": -0.27, "percent_on_the_guest": 0}, "lowest_empty_orbital": {"eV": 1.06, "percent_on_the_guest": 3}}, "0": {"nearest_atoms_Å": {"S": [2.33, 2.33, 2.39]}, "guest_off_its_site_Å": 0.27, "largest_move_of_a_host_atom_Å": 0.27, "the_cell's_moment_μB": 1, "moment_on_the_guest_μB": 0.15, "highest_filled_orbital": {"eV": 0.33, "percent_on_the_guest": 17}, "lowest_empty_orbital": {"eV": 1.08, "percent_on_the_guest": 12}}, "-1": {"nearest_atoms_Å": {"S": [2.36, 2.38, 2.41], "Ge": [2.7]}, "guest_off_its_site_Å": 0.15, "largest_move_of_a_host_atom_Å": 0.74, "the_cell's_moment_μB": 0, "highest_filled_orbital": {"eV": 0.27, "percent_on_the_guest": 10}, "lowest_empty_orbital": {"eV": 1.33, "percent_on_the_guest": 0}}}}, "HSE06": {"moments_and_shares": "Hirshfeld's and Voronoi's, in our DFT code", "nearest_atoms_of_the_replaced_atom_Å": {"S": [2.44, 2.44, 2.44]}, "by_charge": {"+1": {"nearest_atoms_Å": {"S": [2.25, 2.29, 2.3, 2.36]}, "guest_off_its_site_Å": 0.7, "largest_move_of_a_host_atom_Å": 0.92, "the_cell's_moment_μB": 0, "highest_filled_orbital": {"eV": -0.28, "percent_on_the_guest": 0}, "lowest_empty_orbital": {"eV": 1.48, "percent_on_the_guest": 4}}, "0": {"nearest_atoms_Å": {"S": [2.33, 2.33, 2.37]}, "guest_off_its_site_Å": 0.23, "largest_move_of_a_host_atom_Å": 0.23, "the_cell's_moment_μB": 1, "moment_on_the_guest_μB": 0.35, "highest_filled_orbital": {"eV": 0.42, "percent_on_the_guest": 27}, "lowest_empty_orbital": {"eV": 1.43, "percent_on_the_guest": 21}}, "-1": {"nearest_atoms_Å": {"S": [2.35, 2.38, 2.4], "Ge": [2.64]}, "guest_off_its_site_Å": 0.1, "largest_move_of_a_host_atom_Å": 0.89, "the_cell's_moment_μB": 0, "highest_filled_orbital": {"eV": 0.19, "percent_on_the_guest": 15}, "lowest_empty_orbital": {"eV": 1.73, "percent_on_the_guest": 1}}}}, "DD-RSH-CAM": {"moments_and_shares": "Hirshfeld's and Voronoi's, in our DFT code", "nearest_atoms_of_the_replaced_atom_Å": {"S": [2.44, 2.44, 2.45]}, "by_charge": {"+1": {"nearest_atoms_Å": {"S": [2.25, 2.29, 2.3, 2.35]}, "guest_off_its_site_Å": 0.71, "largest_move_of_a_host_atom_Å": 0.92, "the_cell's_moment_μB": 0, "highest_filled_orbital": {"eV": -0.28, "percent_on_the_guest": 0}, "lowest_empty_orbital": {"eV": 1.47, "percent_on_the_guest": 4}}, "0": {"nearest_atoms_Å": {"S": [2.33, 2.33, 2.38]}, "guest_off_its_site_Å": 0.23, "largest_move_of_a_host_atom_Å": 0.24, "the_cell's_moment_μB": 1, "moment_on_the_guest_μB": 0.33, "highest_filled_orbital": {"eV": 0.41, "percent_on_the_guest": 26}, "lowest_empty_orbital": {"eV": 1.37, "percent_on_the_guest": 21}}, "-1": {"nearest_atoms_Å": {"S": [2.35, 2.39, 2.4], "Ge": [2.69]}, "guest_off_its_site_Å": 0.1, "largest_move_of_a_host_atom_Å": 0.83, "the_cell's_moment_μB": 0, "highest_filled_orbital": {"eV": 0.22, "percent_on_the_guest": 16}, "lowest_empty_orbital": {"eV": 1.69, "percent_on_the_guest": 1}}}}}, "structure": {"host": {"relaxed_in": "r²SCAN+rVV10", "relaxed_by": "our DFT code", "cell": {"a": 5.773, "b": 5.773, "c": 11.269, "alpha": 101.96, "beta": 101.63, "gamma": 101.46}, "sites": [["Ge", "2i", 0.1141, 0.2519, 0.1172], ["Ge", "2i", 0.2436, 0.6238, 0.6297], ["Ge", "2i", 0.2426, 0.8629, 0.371], ["Ge", "2i", 0.3783, 0.2491, 0.8775], ["Se", "2i", 0.299, 0.2985, 0.3499], ["S", "2i", 0.1939, 0.2135, 0.657], ["S", "2i", 0.2077, 0.6946, 0.1495], ["S", "2i", 0.2966, 0.8087, 0.8512]], "starting_structure": "an ordered model of a disordered alloy, made by putting other elements into a structure from the Materials Project or the Crystallography Open Database and relaxing it with the learned potential PET-OMat"}, "defect_in_r²SCAN+rVV10": {"supercell_vectors_Å": [[2.353, -11.303, 0.0], [-11.546, -0.059, -0.001], [-3.515, 2.827, -10.665]], "the_16_nearest_atoms_from_the_guest_by_charge_Å": {"+1": [["S", -0.65, 0.14, -2.15], ["S", 2.25, 0.27, 0.3], ["S", -0.13, -2.26, 0.44], ["S", -0.83, 2.17, 0.43], ["Ge", -0.68, 2.57, -2.01], ["S", -3.43, 0.03, 0.29], ["Ge", 2.87, -0.13, -2.07], ["Ge", 2.33, 2.68, 0.67], ["Ge", 0.42, -3.06, -1.88], ["Ge", -3.1, -0.22, -2.13], ["Ge", 0.23, 1.8, 3.32], ["Ge", -2.48, -2.93, 0.66], ["Se", 1.85, 3.01, -1.82], ["S", 1.26, -1.37, 3.52], ["Ge", -2.13, -0.92, 3.24], ["Ge", -3.26, 2.37, 0.78]], "0": [["S", -0.07, -2.3, -0.34], ["S", 2.23, 0.6, -0.34], ["S", -0.7, 0.57, -2.21], ["S", 1.18, -0.98, 2.7], ["Ge", -2.23, -0.46, 2.26], ["Ge", 0.01, 2.25, 2.36], ["Ge", -2.45, -2.7, -0.05], ["S", -1.27, 3.42, -0.37], ["S", -3.61, 0.57, -0.39], ["Ge", 2.15, 3.02, -0.04], ["Ge", 2.66, 0.24, -2.74], ["Ge", 0.33, -2.68, -2.75], ["Ge", -0.85, 2.93, -2.7], ["Ge", -3.03, 0.21, -2.73], ["S", -2.35, 1.91, 2.74], ["Ge", 3.35, -2.67, -0.04]], "-1": [["S", 2.28, 0.53, -0.31], ["S", 0.01, -2.35, -0.36], ["S", -0.63, 0.51, -2.26], ["Ge", -1.99, -0.35, 1.79], ["Ge", 0.14, 2.17, 2.34], ["S", 1.25, -1.09, 2.81], ["S", -3.47, 0.47, -0.3], ["S", -1.15, 3.36, -0.36], ["Ge", -2.36, -2.8, -0.03], ["Ge", 2.26, 2.95, -0.02], ["Ge", 2.77, 0.19, -2.7], ["Ge", 0.4, -2.75, -2.73], ["S", -2.2, 1.88, 2.66], ["Ge", -2.96, 0.12, -2.71], ["Ge", -0.76, 2.89, -2.72], ["Ge", 3.42, -2.74, -0.01]]}}}, "notes": {"on all the methods": ["Charges from +1 to −1 were calculated, in a supercell of 64 atoms whose images lie 11.5 Å apart. There, at one mean-value k-point, away from Γ, VASP relaxed 58 defect structures with PBEsol, and then, with r²SCAN+rVV10, the best at each charge that the defect held. A relaxation stops, often at its first step in the second functional, once it is predicted to gain under 4 meV more in the first or 8 meV in the second (16 after its first step), and that gain is counted. One that runs out of steps may have up to 50 meV left. The size correction (after Kumagai and Oba) uses a static permittivity of 17 to 21 by axis. Of the structures in PBEsol, 20 began from random distortions on the reported site, at charges of +1, 0 and −1. Where PBEsol left other forms near the best there, the lowest few were relaxed in r²SCAN+rVV10 too. Last, three in PBEsol began from the best structure of a nearby charge. That stage, with its finds carried to nearby charges, lowered the first supercell's own state by 0.08 eV at −1. Since the first supercell's size can decide between close structures, four more of them, at charges of +1 and 0, were relaxed in r²SCAN+rVV10 in a larger one too. No clearly lower state came of that. Each of three sites of Ge had its own search through the charges. The numbers here are for the site Ge4, on which the defect costs least in r²SCAN+rVV10, to within 0.05 eV, at a charge of 0. Of the four sites that Ge has, only three were calculated.", "The levels on the other sites are only for information, and are from r²SCAN+rVV10's energies in the first supercell, counted from HSE06's valence-band top. On Ge1 it costs 0.08 eV more in mid-gap, and has (+1/0) at 0.75 eV; (0/−1) at 0.90 eV. On Ge3 it costs 0.11 eV more in mid-gap, and has (+1/0) at 0.69 eV; (0/−1) at 1.12 eV.", "Only the nearest neighbours are listed, so longer bonds may be left out.", "An element's sites are numbered in the order in which the structure lists them.", "Every value leaves out spin–orbit coupling, which in r²SCAN+rVV10 hardly changes the host's gap.", "The host was relaxed with its symmetry kept. On a coarser k-mesh that both codes took, VASP's gap with the supercell's PAW files differs from our DFT code's in HSE06 by +0.005 eV (+0.3%), and in DD-RSH-CAM by +0.045 eV (+2.9%). The conduction-band bottom is set by our DFT code's gap, so depths below it from VASP's cells would change by as much against VASP's own.", "DD-RSH-CAM's share of exact exchange comes from the electronic permittivity in r²SCAN, and wasn't made self-consistent. Fitted to the screening in the random-phase approximation on r²SCAN's bands, its inverse range is 1.26 Å⁻¹.", "The search can still miss a lower structure. In 91 settled defects of a random sample, twelve further random starting structures at each charge that they held lowered the least energy at some Fermi level by over 0.1 eV in 11, in r²SCAN's first supercell. The median of those falls was 0.4 eV (17% of the gap), and the largest 1.9 eV. Counting unstable charges too, 27 of 424 states fell by over 0.1 eV. This record's values include no such further random structures.", "At a charge of −1, the stage with random starts replaced the search's earlier state, for a gain of under 0.5 eV. That earlier state didn't go on to any larger supercell or hybrid, where it could be the lower. ", "To scale any error here, 0.1 eV is 6.2% of this crystal's gap in HSE06. The tests and other runs of ours that the methods' notes cite mostly used earlier builds of the programs."], "on r²SCAN+rVV10": ["Aligned by the mean electrostatic potential, HSE06's valence-band top lies 0.19 eV below r²SCAN+rVV10's, and its conduction-band bottom 0.19 eV above r²SCAN+rVV10's, whose gap is 1.24 eV with the supercell's settings. Unless it is said below, a deep level stays put while those edges move, so its depth changes by that edge's shift.", "With r²SCAN+rVV10, VASP also relaxed the states that are stable or nearly so in a larger supercell, of 144 atoms whose images lie 15.3 Å apart, and corrected them likewise. That changed their energies by +0.03 eV at +1, +0.01 eV at 0 and −0.02 eV at −1. In that cell they and the perfect crystal were last relaxed with four k-points in place of one, which by itself changed their energies by up to 0.05 eV. The results include those changes, while the structures and the relaxation that follows a capture are the first cell's. Any other charge takes the change of the nearest one that was repeated. Counting from the valence-band top, the first cell alone gave (+1/0) at 0.70 eV; (0/−1) at 0.87 eV.", "At a charge of −1, it has 3 S at 2.36 to 2.41 Å and 1 Ge at 2.70 Å, where Ge had 3 S at 2.44 Å, and one Ge atom has moved 0.7 Å towards the defect's site. At a charge of 0, with one unpaired electron, it has 3 S at 2.33 to 2.39 Å, where Ge had 3 S at 2.44 Å, and lies 0.3 Å off the site. At a charge of +1, it has 4 S at 2.25 to 2.37 Å, where Ge had 3 S at 2.44 Å, and lies 0.7 Å off the site, and one S atom has moved 0.9 Å towards the defect's site.", "These energies put the crystal 27 meV per atom above its competing phases of other formulas, which is within the functional's error, so it is taken as level with them, which narrows the chemical potentials' range or fixes them.", "At a charge of −1 the defect can capture a hole from the valence-band top, which frees 0.84 eV. The atoms then move, by 6.0 amu^½ Å in mass-weighted distance, and give 0.41 eV to phonons, so the emission peaks at 0.43 eV. Of that relaxation, 0.06 eV is the correction for the cell's size, mostly for the ions' polarisation beyond it. The motion and its forces are only those within the cell. The two states' parabolas cross 0.11 eV up, which is the classical barrier to capture without light. Any error in HSE06's gap passes into these energies. With the atoms held, the captured hole's level lies near its band as the supercell's own run has that, which needn't be at the edge from which these energies count. So it may be mixed with that band's states, which would weaken the forces, and the phonons' energy, the Huang–Rhys factor and any emission's width aren't settled. In our tests of an earlier version of this method in GaN, emission peaks were 0.15 to 0.9 eV too low, or 4 to 26% of its gap.", "The charge 0 is stable by only 0.09 eV, which is within this method's error, so it may not be stable at all.", "The chemical potentials rest on energies at 0 K in r²SCAN+rVV10, by our DFT code, of the elements, the host and any competing phases, each relaxed within its symmetry and searched for lower magnetic states in small cells. Those phases were picked from lists of known and predicted crystals by earlier calculations and learned potentials' estimates, so one may have been missed. Unmeasured cells that seem to be only the host with a little of the guest weren't counted."], "on HSE06": ["Our DFT code then relaxed the perfect cell and three of the defect's structures in HSE06, on the same lattice but without dispersion forces. The perfect cell's atoms moved by up to 0.02 Å, which gained 0.02 eV, and the defect's structures were given the same moves beforehand. The valence-band top and the gap of 1.64 eV are HSE06's by our DFT code for the crystal's own cell, whose atoms were relaxed likewise, but on a k-mesh and with its symmetry kept. That widened the gap by 0.02 eV.", "At each structure's end our DFT code searched for a lower electronic state, with the net spin free. The atoms were held in that search, so it can miss a state that is lower only once they have moved. For the states that count it found none more than 0.03 eV lower.", "With r²SCAN+rVV10, VASP also relaxed the states that are stable or nearly so in a larger supercell, of 144 atoms whose images lie 15.3 Å apart, and corrected them likewise. That changed their energies by +0.03 eV at +1, +0.01 eV at 0 and −0.02 eV at −1. In that cell they and the perfect crystal were last relaxed with four k-points in place of one, which by itself changed their energies by up to 0.05 eV. HSE06 wasn't run in that cell, and its energies at those charges are given the same changes. Any other charge takes the change of the nearest one that was repeated.", "As the Fermi level rises through the gap, the defect's charge goes from +1 to 0, then −1. (+1/0) lies 0.79 eV above the valence-band top and 0.85 eV below the conduction-band bottom. (0/−1) lies 0.82 eV above the valence-band top and 0.81 eV below the conduction-band bottom.", "Counting from the valence-band top, the study from r²SCAN+rVV10's energies, in HSE06's gap of 1.62 eV on r²SCAN's structure, has (+1/0) at 0.67 eV; (0/−1) at 0.84 eV.", "At a charge of −1, it has 3 S at 2.35 to 2.40 Å and 1 Ge at 2.64 Å, where Ge had 3 S at 2.43 Å, and one Ge atom has moved 0.9 Å towards the defect's site. At a charge of 0, with one unpaired electron and 35% of the atoms' spin on one Al, it has 3 S at 2.33 to 2.37 Å, where Ge had 3 S at 2.43 Å. At a charge of +1, it has 4 S at 2.25 to 2.36 Å, where Ge had 3 S at 2.43 Å, and lies 0.7 Å off the site, and one S atom has moved 0.9 Å towards the defect's site.", "The defect's own relaxation in HSE06 gained 0.02 eV at +1, 0.02 eV at 0 and 0.06 eV at −1.", "At a charge of −1 the defect can capture a hole from the valence-band top, which frees 0.82 eV. The atoms then move, by 8.0 amu^½ Å in mass-weighted distance, and give 0.53 eV to phonons, so the emission peaks at 0.30 eV. Of that relaxation, 0.06 eV is the correction for the cell's size, mostly for the ions' polarisation beyond it. The motion and its forces are only those within the cell. By the forces that set off that motion, the phonons' mean energy is 19 meV, and so the Huang–Rhys factor is 27. That makes the band 0.24 eV wide at half its height in the cold, and 0.40 eV at 300 K. The two states' parabolas cross 0.04 eV up, which is the classical barrier to capture without light. Any error in HSE06's gap passes into these energies. Stiff modes rule the phonons' mean energy, so the Huang–Rhys factor is a lower bound. By these energies so much of what the capture frees goes to phonons that it would hardly give light, so its peak and width are only for information. This hybrid's light, as it's calculated here, wasn't checked against measurement.", "The charge 0 is stable by only 0.01 eV, which is within this method's error, so it may not be stable at all."], "on DD-RSH-CAM": ["Our DFT code then relaxed the perfect cell and three of the defect's structures in DD-RSH-CAM, on the same lattice but without dispersion forces. The perfect cell's atoms moved by up to 0.01 Å, which gained 0.01 eV, and the defect's structures were given the same moves beforehand. The valence-band top and the gap of 1.57 eV are DD-RSH-CAM's by our DFT code for the crystal's own cell, whose atoms were relaxed likewise, but on a k-mesh and with its symmetry kept. That widened the gap by 0.01 eV. DD-RSH-CAM's share of exact exchange falls from 100% at short range to 9% at long range, which is the inverse of the crystal's electronic permittivity, and is half way between at 0.4 Å.", "At each structure's end our DFT code searched for a lower electronic state, with the net spin free. The atoms were held in that search, so it can miss a state that is lower only once they have moved. For the states that count it found none more than 0.03 eV lower.", "With r²SCAN+rVV10, VASP also relaxed the states that are stable or nearly so in a larger supercell, of 144 atoms whose images lie 15.3 Å apart, and corrected them likewise. That changed their energies by +0.03 eV at +1, +0.01 eV at 0 and −0.02 eV at −1. In that cell they and the perfect crystal were last relaxed with four k-points in place of one, which by itself changed their energies by up to 0.05 eV. DD-RSH-CAM wasn't run in that cell, and its energies at those charges are given the same changes. Any other charge takes the change of the nearest one that was repeated.", "As the Fermi level rises through the gap, the defect's charge goes from +1 to 0, then −1. (+1/0) lies 0.78 eV above the valence-band top and 0.80 eV below the conduction-band bottom. (0/−1) lies 0.81 eV above the valence-band top and 0.76 eV below the conduction-band bottom.", "Counting from the valence-band top, the study from r²SCAN+rVV10's energies, in HSE06's gap of 1.6 eV, has (+1/0) at 0.67 eV; (0/−1) at 0.84 eV. That puts (+1/0) 0.95 eV and (0/−1) 0.77 eV below HSE06's conduction-band bottom.", "At a charge of −1, it has 3 S at 2.35 to 2.40 Å and 1 Ge at 2.69 Å, where Ge had 3 S at 2.44 Å, and one Ge atom has moved 0.8 Å towards the defect's site. At a charge of 0, with one unpaired electron and 33% of the atoms' spin on one Al, it has 3 S at 2.33 to 2.38 Å, where Ge had 3 S at 2.44 Å. At a charge of +1, it has 4 S at 2.25 to 2.35 Å, where Ge had 3 S at 2.44 Å, and lies 0.7 Å off the site, and one S atom has moved 0.9 Å towards the defect's site.", "The defect's own relaxation in DD-RSH-CAM gained 0.02 eV at +1, 0.01 eV at 0 and 0.05 eV at −1.", "At a charge of −1 the defect can capture a hole from the valence-band top, which frees 0.81 eV. The atoms then move, by 7.3 amu^½ Å in mass-weighted distance, and give 0.45 eV to phonons, so the emission peaks at 0.36 eV. Of that relaxation, 0.06 eV is the correction for the cell's size, mostly for the ions' polarisation beyond it. The motion and its forces are only those within the cell. By the forces that set off that motion, the phonons' mean energy is 19 meV, and so the Huang–Rhys factor is 24. That makes the band 0.22 eV wide at half its height in the cold, and 0.37 eV at 300 K. The two states' parabolas cross 0.07 eV up, which is the classical barrier to capture without light. Any error in DD-RSH-CAM's gap passes into these energies. Stiff modes rule the phonons' mean energy, so the Huang–Rhys factor is a lower bound. By these energies so much of what the capture frees goes to phonons that it would hardly give light, so its peak and width are only for information. This hybrid's light, as it's calculated here, wasn't checked against measurement.", "The charge 0 is stable by only 0.02 eV, which is within this method's error, so it may not be stable at all."]}, "run_times": ["HSE06 single point, with a search for lower states, in our DFT code, 2 runs (64 atoms): 179 to 187 s each on 8 vCPUs (AMD EPYC).", "HSE06 relaxation, with a search for lower states, in our DFT code, 4 runs (64 atoms): 161 to 720 s each on 8 vCPUs (AMD EPYC, Intel Xeon).", "HSE06 band edges of the host in our DFT code, 2 runs (16 atoms): 18 to 26 s each on 16 vCPUs (AMD EPYC).", "HSE06 relaxation of the host's own cell in our DFT code (16 atoms): 64 s on 8 vCPUs (Intel Xeon).", "DD-RSH-CAM single point, with a search for lower states, in our DFT code, 2 runs (64 atoms): 254 to 807 s each on 8 vCPUs (AMD EPYC, Intel Xeon).", "DD-RSH-CAM relaxation, with a search for lower states, in our DFT code, 4 runs (64 atoms): 337 to 535 s each on 8 vCPUs (AMD EPYC, Intel Xeon).", "DD-RSH-CAM band edges of the host in our DFT code, 2 runs (16 atoms): 22 to 32 s each on 16 vCPUs (AMD EPYC).", "DD-RSH-CAM relaxation of the host's own cell in our DFT code (16 atoms): 215 s on 8 vCPUs (Intel Xeon).", "HSE06 single point of a reference in our DFT code, 2 runs (1 to 2 atoms): 11 to 16 s each on 8 vCPUs (AMD EPYC).", "r²SCAN+rVV10 single point, with a search for lower states, in our DFT code, 4 runs (64 atoms): 51 to 151 s each on 8 vCPUs (AMD EPYC, Intel Xeon).", "r²SCAN+rVV10 single point of a reference in our DFT code, 2 runs (1 to 2 atoms): 2 to 3 s each on 8 vCPUs (AMD EPYC).", "G₀W₀ of the host in our DFT code (16 atoms): 107 s on 16 vCPUs (Intel Xeon).", "G₀W₀ of a doped supercell in our DFT code (64 atoms): 122 s on 16 vCPUs (Intel Xeon)."]}